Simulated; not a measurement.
{"formula": "MgCoIr", "space_group": "Imma", "property": "Mössbauer parameters", "of": {"nucleus": "193Ir"}, "method": {"name": "r²SCAN", "program": "dft", "known_error": "These runs use the DFT code's usual PAW data, as the ground state did."}, "notes": ["The hyperfine field rests on the calculated magnetic order, leaves out its orbital and dipolar parts, which can be as large, and isn't given as a value. It has hardly been tested at this nucleus, and may be several times off.", "Spin–orbit coupling is left out, which can move the gradients at and beside Ir. In our tests it moved some heavy elements' by next to nothing, and Bi's in Bi₂Se₃ by over half.", "The gradients are those of the magnetic state, whose order, uneven filling of the orbitals or slight distortion can give a site a gradient or an asymmetry that the structure's symmetry forbids.", "The remaining notes are on the crystal's structure and ground state.", "r²SCAN puts the magnetic metals Cr, Fe and Co too low in energy beside many of their compounds, so one that has been made can seem unstable, most of all where that element is among its competing phases.", "r²SCAN can give a metal moments that are too large, or that the real one lacks, and can choose the wrong order."], "structure": {"cell": {"a": 4.929, "b": 5.309, "c": 6.791}, "sites": [["Mg", "4e", 0, 0.25, 0.6274], ["Co", "4c", 0.25, 0.25, 0.25], ["Ir", "4a", 0, 0, 0]], "relaxed_in": "r²SCAN", "starting_structure": "a calculated one from the Alexandria database"}, "values": {"sites": {"Ir": {"isomer_shift_mm_per_s": 1.25, "quadrupole_splitting_mm_per_s": -4.13, "Vzz_1e21_V_per_m2": -26.4, "asymmetry": 0.3, "Vzz_axis": "towards a neighbouring Ir", "contact_hyperfine_field_T": null}}}, "ground_state": {"method": "r²SCAN", "program": "dft", "energy_above_hull_meV_per_atom": 78, "magnetic_order": "antiferromagnetic"}, "notes_on_the_results": {"notes": ["The parameters are for atoms at rest. Velocities are for the γ ray of 73 keV. The splitting has the sign of eQVzz, for the ground level's tabulated quadrupole moment Q of +751 mb (Stone, IAEA, INDC(NDS)-0833, 2021).", "At Ir the calculation gives a contact hyperfine field of zero.", "By Löwdin's projections in the DFT code, Ir's d orbitals hold 8.31 electrons, and dxy + dx²−y² − (dxz + dyz)/2 − dz² is +0.28, with z along the axis of Vzz. These counts move charge from anions to cations, so they compare only between sites with like neighbours, and to about 0.03 electron. A positive imbalance makes Vzz more positive, but uneven p orbitals, which aren't counted, often outweigh it.", "The isomer shift is against Ir metal, from the density at the nucleus by a straight line that is fitted to the measured shifts of 7 sites. So few sites make the known error itself unsure, and five of them are complex ions, which we calculated in salts of our own choice."]}, "run_times": {"this_property": ["r²SCAN single point with electric field gradients (6 atoms, 4,320 k-points, spin-polarised): 69 s on 16 vCPUs (Intel Xeon).", "r²SCAN single point with electric field gradients on a coarser k-mesh as a check (6 atoms, 13×13×13 k-mesh, spin-polarised): 1.9 min on 4 vCPUs (Intel Xeon).", "r²SCAN single point (6 atoms, 10×10×10 k-mesh, spin-polarised): 42 s on 16 vCPUs (AMD EPYC).", "Together these used 37 vCPU-minutes."]}}